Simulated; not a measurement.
{"formula": "Ba2Bi2O5", "space_group": "P2_1/c", "property": "thermal expansion", "method": {"name": "the quasi-harmonic approximation to first order (Grüneisen's relation), by finite displacements in r²SCAN", "program": "The DFT code for the forces and stresses, with our own scripts for the phonons and their sums", "known_error": "In our test of r²SCAN on 31 insulators without moments, mostly simple and all bonded in three dimensions, which left out unsettled results, the mean coefficient near 300 K was typically 9% from the measured one, and nine in ten were within 20%."}, "notes": ["Wavevectors q are in the reciprocal axes of the conventional cell.", "The vibrations are calculated without spin–orbit coupling, which can shift them with such heavy atoms.", "The remaining notes are on the crystal's structure and ground state.", "With spin–orbit coupling a gap in r²SCAN is usually too narrow, so it needn't be nearer the real one than the gap without."], "caution": "The crystal's structure or ground state is in some doubt; see the notes after the results.", "structure": {"cell": {"a": 7.415, "b": 7.543, "c": 6.167, "beta": 100.4}, "sites": [["Ba", "4e", 0.3664, 0.0759, 0.2243], ["Bi", "4e", 0.1293, 0.6199, 0.2298], ["O", "2a", 0, 0, 0], ["O", "4e", 0.3089, 0.7313, 0.961], ["O", "4e", 0.3138, 0.0874, 0.7567]], "relaxed_in": "r²SCAN", "starting_structure": "a calculated one from the Materials Project"}, "values": {"mean_linear_expansion_at_300_K_1e-6_per_K": null}, "ground_state": {"method": "r²SCAN", "program": "dft", "energy_above_hull_meV_per_atom": 0, "magnetic_order": "none"}, "notes_on_the_results": {"notes": ["The expansion isn't settled, since its modes vary too much over the zone: a set of wavevectors and a finer one give mean linear coefficients of 15.1 and 13.1 × 10⁻⁶/K, and differ by up to 13.9 in one direction. The numbers that follow may be far off, and aren't counted as results. The phonons are frozen waves at 4 special wavevectors, in supercells of up to 36 atoms, with the crystal pulled and pushed by up to 0.8%. As a check, a set that samples the zone more coarsely (one special wavevector, in a supercell of 36 atoms) gives a mean coefficient of 15.1 × 10⁻⁶/K and a mean Grüneisen parameter of 0.99, both at 300 K. In one direction the two sets' coefficients differ by up to 13.9 × 10⁻⁶/K. Both sets were chosen by the learned potential PET-OMat, which gives 23.1 × 10⁻⁶/K for the mean coefficient at 300 K, on a structure that the potential relaxed and DFT didn't.", "At 300 K the mean linear coefficient is 13.1 × 10⁻⁶/K: 12.8 along a, 20.7 along b and −3.3 along c. The mean coefficient is 9.7 at 100 K, 12.1 at 200 K, 13.5 at 400 K and 13.7 at 500 K. By 700 K its length in one direction has changed by over 1.7%, beyond which this first-order theory isn't trusted. At face value, and if the crystal stays solid, it gives 13.9 at 700 K, 14.1 at 1000 K, 14.1 at 1300 K and an average of 13.8 from 300 to 1000 K, which isn't counted as a result. The modes and the stiffness are kept as at 0 K, so above 300 K a real crystal's coefficient usually rises further than these do.", "At 300 K the coefficient is the mean Grüneisen parameter, 0.85, times the heat capacity, 1.92 J/(K cm³), over three times the bulk modulus, 42.0 GPa by Reuss's bound, all at the volume that zero-point motion gives at 0 K. The first two multiply to the thermal pressure coefficient, by which the pressure rises at fixed volume: 1.64 MPa/K. The full quasi-harmonic approximation, which lets the crystal soften as it swells, gives 14.2 × 10⁻⁶/K, and in insulators tends to overshoot. Here the full approximation takes each frequency as a straight line in the strain. In our test on seven cubic crystals, a fifth to a third of its rise over the first-order value came from that simplification.", "The lowest third of the modes, at 73 cm⁻¹ on average and with 45% of their kinetic energy on Bi, have a Grüneisen parameter of 1.33, and add 7.6 × 10⁻⁶/K to the mean coefficient. For the middle third (170 cm⁻¹ on average, 61% on O, which may mix unlike modes) those are 0.59 and 3.2, and for the highest (431 cm⁻¹, 95% on O) 0.54 and 2.2. In the coarser set of wavevectors the parameters differ from these by up to 0.23, and the frequencies by up to 2%. Modes with a negative Grüneisen parameter cancel 4% of what the rest adds. In the coarser set that share is 2%.", "In so low a symmetry the expansion's principal directions needn't be the cell's axes. The three principal coefficients are −17.2, 20.7 and 35.8 × 10⁻⁶/K at 300 K. The lowest lies at 49° to a, 90° to b and 31° to c, and the highest at 41° to a, 90° to b and 59° to c. At that rate β changes by −2.84° for each 1000 K.", "Zero-point motion changes the static crystal's volume by +0.50%, and warming to 300 K by a further +0.89%, which makes 19.11 Å³ per atom. That takes the bulk modulus from the static crystal's 43.3 GPa to 38.3. The heat capacity at 300 K is 21.9 J/(K·mol of atoms) at constant volume, and 22.2 at constant pressure.", "The calculated modes' frequencies follow, in cm⁻¹ at the volume of 0 K, with each one's Grüneisen parameter under an even pressure in brackets. At q = (0, 1/2, 0), which stands for 25.0% of the zone: 2 × 30 (1.44), 2 × 43 (0.70), 2 × 58 (1.65), 2 × 73 (−0.18), 2 × 78 (0.56), 2 × 80 (0.48), 2 × 95 (1.44), 2 × 98 (−0.56), 2 × 108 (1.18), 2 × 113 (0.53), 2 × 124 (−0.01), 2 × 130 (1.22), 2 × 140 (−0.25), 2 × 158 (0.59), 2 × 169 (0.42), 2 × 197 (0.54), 2 × 210 (1.30), 2 × 254 (0.24), 2 × 287 (0.78), 2 × 293 (0.93), 2 × 323 (0.31), 2 × 338 (0.54), 2 × 436 (0.41), 2 × 486 (0.66), 2 × 536 (0.37), 2 × 585 (0.48), 2 × 605 (0.48). At q = (1/2, 1/2, 0), which stands for 25.0% of the zone: 2 × 49 (1.96), 2 × 54 (2.54), 2 × 57 (−0.32), 2 × 71 (1.23), 2 × 82 (1.95), 2 × 87 (0.28), 2 × 90 (1.49), 2 × 98 (0.83), 2 × 106 (−0.45), 2 × 113 (0.35), 2 × 120 (0.37), 2 × 131 (0.56), 2 × 137 (−0.56), 2 × 157 (0.99), 2 × 176 (0.13), 2 × 197 (0.48), 2 × 215 (1.32), 2 × 245 (0.08), 2 × 272 (0.36), 2 × 309 (0.61), 2 × 318 (0.91), 2 × 340 (0.62), 2 × 438 (0.42), 2 × 481 (0.58), 2 × 540 (0.45), 2 × 587 (0.47), 2 × 592 (0.43). At q = (0, 1/2, 1/2), which stands for 25.0% of the zone: 2 × 29 (5.09), 2 × 52 (3.19), 2 × 54 (2.16), 2 × 64 (0.89), 2 × 75 (2.79), 2 × 80 (−0.09), 2 × 83 (0.57), 2 × 93 (1.93), 2 × 93 (0.96), 2 × 119 (1.11), 2 × 130 (1.07), 2 × 134 (0.74), 2 × 148 (0.39), 2 × 162 (1.53), 2 × 175 (−0.41), 2 × 182 (0.46), 2 × 252 (1.09), 2 × 260 (0.61), 2 × 283 (0.62), 2 × 286 (0.21), 2 × 316 (0.51), 2 × 355 (0.65), 2 × 437 (0.60), 2 × 483 (0.54), 2 × 533 (0.51), 2 × 584 (0.51), 2 × 595 (0.37). At q = (1/2, 1/2, 1/2), which stands for 25.0% of the zone: 2 × 35 (3.29), 2 × 52 (2.65), 2 × 65 (2.11), 2 × 68 (2.46), 2 × 77 (0.20), 2 × 79 (1.52), 2 × 84 (0.28), 2 × 89 (1.04), 2 × 93 (0.40), 2 × 106 (1.28), 2 × 120 (1.09), 2 × 145 (1.01), 2 × 149 (−0.14), 2 × 162 (1.33), 2 × 185 (0.84), 2 × 187 (−0.40), 2 × 250 (1.01), 2 × 255 (0.41), 2 × 282 (0.64), 2 × 287 (0.70), 2 × 327 (0.75), 2 × 330 (0.27), 2 × 445 (0.70), 2 × 502 (0.45), 2 × 514 (0.47), 2 × 578 (0.48), 2 × 599 (0.39).", "In DFT the crystal has no imaginary mode at the wavevectors that were calculated for these numbers, near the volume that zero-point motion gives it. It is stable throughout the zone in the learned potential PET-OMat, on a structure that the potential relaxed and DFT didn't. But in the learned potentials PET-OMAD and PET-MAD, which relax the structure in place of DFT, the crystal has imaginary modes of 21i and 24i cm⁻¹ at rest or under a slight strain. None of the distortions that DFT tried, which a separate search in learned potentials chose and which were frozen in with nothing relaxed, lowers its energy by as much as 0.3 meV per atom. If it has a very soft mode after all, so few wavevectors miss what that adds. Left out are defects, melting and other changes of phase, and any anharmonicity beyond the modes' shift with strain.", "A separate calculation of its harmonic spectrum, by frozen waves, found no imaginary mode at its own wavevectors.", "The remaining notes are on the crystal's structure and ground state.", "Learned potentials relaxed some other structures of this formula and put them higher, and DFT didn't calculate them, so one may still be lower.", "Without spin–orbit coupling, a wide gap in r²SCAN of an oxide of Bi is typically within about 10% of the measured edge of absorption."]}, "run_times": {"this_property": ["The learned potential PET-OMAD, relaxation, and quasi-harmonic phonons in supercells (18-atom unit cell): 1.7 min on 16 vCPUs (AMD EPYC).", "The learned potential PET-MAD, relaxation, and quasi-harmonic phonons in supercells (18-atom unit cell): 2.7 min on 16 vCPUs (AMD EPYC).", "The learned potential PET-OMat, relaxation, and quasi-harmonic phonons in supercells (18-atom unit cell): 68 s on 16 vCPUs (Intel Xeon).", "The learned potential PET-MAD, search for soft phonons and shears in small supercells, with nothing relaxed (18-atom unit cell, 8 irreducible q-points): 72 s on 4 vCPUs (AMD EPYC).", "The learned potential PET-OMat, search for soft phonons and shears in small supercells, with nothing relaxed (18-atom unit cell, 8 irreducible q-points): 48 s on 4 vCPUs (AMD EPYC).", "r²SCAN single point, 61 runs (18 atoms): from 13 s (60 k-points) to 65 s (120 k-points) on 4 vCPUs, summing to 23 min.", "r²SCAN single point, 464 runs (36 atoms): from 13 s (30 k-points) to 63 s (36 k-points) on 16 vCPUs, summing to 4.0 h.", "Together these used 67 vCPU-hours."]}}